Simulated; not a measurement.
{"pair": "Fe–Sn", "atomic_numbers": [26, 50], "series": ["Short-range repulsion between Fe and another atom", "Short-range repulsion between Sn and another atom"], "about": "The energy of two neutral atoms as they're pushed together, over that of the separate atoms in the same method. It sets how an ion scatters and slows in plasma etching, sputtering and implantation. Each value is that of the lowest electronic state found with the nuclei at rest. A real collision can be too fast to stay in that state, and can eject electrons, and in a solid the neighbours change the last few eV.", "method": "All-electron calculations in PySCF, spin-unrestricted, with scalar relativity (spin-free X2C), Gaussian nuclei, density fitting and no spin–orbit coupling. The basis is Dyall's uncontracted all-electron triple-zeta one, to which we added even-tempered diffuse functions, and d and f functions in its gaps. It has no counterpoise correction. Of the functionals, r²SCAN is the main one, and only ωB97M-V has a term for dispersion.", "search": "At each distance r²SCAN searched the spins and the numbers of filled σ, π, δ and φ orbitals, in the like double-zeta basis, with real orbitals and the symmetry C2v. It moved one electron at a time, tried the neighbouring distances' configurations and orbitals, and tried opposite spins on the two atoms. The other methods ranked up to twelve of its configurations within 2 eV of its lowest, in that basis. Its own lowest few and each of theirs were then run in the triple-zeta basis, where each method gives its lowest. They all start from r²SCAN's orbitals, so they can miss a state that it puts higher or lacks, as where Hartree–Fock would part the two spins further, or slide into another of the same symmetry. No solution's stability was tested, so one may be a saddle point, and too high. For each free atom, up to eight within 2 eV were run in every method. A d-block atom was also run from every high-spin filling of its s and d orbitals, and of their hybrids. Under about 100 eV, Hartree–Fock then made a like search of its own for the pair, and gives the lower of its two results. MP2 and CCSD(T) weren't run on that search's states.", "correlated_methods": "CCSD(T) is unrestricted MP2 in the triple-zeta basis, plus the difference between CCSD(T) and MP2 in the double-zeta one, without its highest empty orbitals. For the pair it's the lowest over the configurations that are lowest in r²SCAN, ωB97M-V or MP2. A run with an amplitude over 0.6 has broken down, and isn't counted, for the pair or for an atom. CCSD(T) also needs the same Hartree–Fock determinant in both bases. So under 100 eV it isn't given where a jump in the difference between their MP2 correlation energies suggests otherwise, as at about 0.2% of points. MP2 and CCSD(T) correlate the outer 22 of the 76 electrons, and are given only at distances where a gap still lies between those and the rest. In MP2 tests of four heavy pairs that freeze shallow shells, that raised the repulsion by up to 4% at 20 to 110 eV, and by up to 16% at a few eV.", "formulas": "ZBL, Kr–C and Molière aren't calculations of this pair. They're the general screened Coulomb formulas that simulators of sputtering and implantation use, with the last two on Firsov's screening length, as in SDTrimSP's manual (Mutzke et al., report IPP 2019-02).", "numerical_checks": "A sample of 89 pairs was searched again, about twice as widely. Atoms with open d shells are the hardest to search, and there is one such atom in 39 of those pairs, and two in 14. Of the sample's 1845 distances, the second search was over 0.05 eV lower at 5 (at worst by 0.08 eV, for Mg–La at 2.2 Å, or 4% of its energy of 2.11 eV), and the first at 4 (at worst by 0.12 eV, for Br–Zr at 2 Å, or 7.1% of its energy of -1.67 eV). At 24 test geometries of 12 pairs, a much finer grid, exact integrals on the same density, and dropping fewer nearly dependent functions each moved r²SCAN's repulsion by at most 0.004 eV, and at most 0.7%.", "lab_check": "This sort of pair hasn't been checked against measurements, which we have only for pairs of noble gases. Pairs of noble gases missed our check against 26 curves of 14 pairs, which were fitted to the scattering of fast beams between 1954 and 1974, and mostly come from one review (Leonas, Sov. Phys. Usp. 15, 266 (1973)). At the middles of those curves, from 0.4 to 78 eV, r²SCAN's closest approach is off by a mean 5.4% (the mark was 5%, the signed mean is +3.7% and the worst 13%), CCSD(T)'s by 5.4% and the ZBL formula's by 9.7%. In its changes between pairs, of a mean 0.61 Å, r²SCAN is off by 21% (the mark was a third), with the right sign in 219 of the 222 over 0.1 Å.", "doubts": ["Some of these results are doubtful; see the notes after them."], "free_atoms_in_r²SCAN": {"Fe": {"spin": 4, "highest_filled_level_eV": -4.53}, "Sn": {"spin": 2, "highest_filled_level_eV": -4.41}}, "energies_eV": [{"distance_Å": 0.3, "r²SCAN": 8232.4, "LDA": 8211.3, "PBE0": 8228.1, "ωB97M-V": 8232.8, "Hartree–Fock": 8243.4, "ZBL": 8359.4, "Kr–C": 8095.6, "Molière": 8492.4}, {"distance_Å": 0.35, "r²SCAN": 5552.3, "LDA": 5533.7, "PBE0": 5548.4, "ωB97M-V": 5552.3, "Hartree–Fock": 5561.8, "ZBL": 5627.9, "Kr–C": 5457.8, "Molière": 5975.2}, {"distance_Å": 0.4, "r²SCAN": 3876.0, "LDA": 3860.1, "PBE0": 3873.1, "ωB97M-V": 3876.9, "Hartree–Fock": 3885.3, "ZBL": 3919.8, "Kr–C": 3797.1, "Molière": 4338.2}, {"distance_Å": 0.45, "r²SCAN": 2799.5, "LDA": 2786.5, "PBE0": 2797.7, "ωB97M-V": 2801.3, "Hartree–Fock": 2809.3, "ZBL": 2805.6, "Kr–C": 2709.6, "Molière": 3221.2}, {"distance_Å": 0.5, "r²SCAN": 2039.6, "LDA": 2027.9, "PBE0": 2038.0, "ωB97M-V": 2040.6, "Hartree–Fock": 2049.3, "ZBL": 2053.3, "Kr–C": 1974.7, "Molière": 2431.8}, {"distance_Å": 0.6, "r²SCAN": 1082.4, "LDA": 1073.9, "PBE0": 1081.5, "ωB97M-V": 1083.6, "Hartree–Fock": 1090.8, "ZBL": 1158.5, "Kr–C": 1103.4, "Molière": 1435.2}, {"distance_Å": 0.7, "r²SCAN": 616.9, "LDA": 610.4, "PBE0": 616.7, "ωB97M-V": 618.4, "Hartree–Fock": 625.1, "ZBL": 688.8, "Kr–C": 649.7, "Molière": 874.7}, {"distance_Å": 0.8, "r²SCAN": 377.6, "LDA": 372.3, "PBE0": 377.8, "ωB97M-V": 379.3, "Hartree–Fock": 386.2, "MP2": 380.1, "CCSD(T)": 380.9, "ZBL": 425.8, "Kr–C": 397.8, "Molière": 545.0}, {"distance_Å": 0.9, "r²SCAN": 241.4, "LDA": 236.6, "PBE0": 241.8, "ωB97M-V": 243.0, "Hartree–Fock": 250.2, "MP2": 243.8, "CCSD(T)": 244.7, "ZBL": 271.3, "Kr–C": 250.7, "Molière": 345.1}, {"distance_Å": 1.0, "r²SCAN": 156.9, "LDA": 152.7, "PBE0": 157.5, "ωB97M-V": 158.5, "Hartree–Fock": 164.8, "MP2": 157.8, "CCSD(T)": 159.7, "ZBL": 177.2, "Kr–C": 161.5, "Molière": 221.3}, {"distance_Å": 1.1, "r²SCAN": 101.4, "LDA": 97.61, "PBE0": 102.0, "ωB97M-V": 102.6, "Hartree–Fock": 109.1, "MP2": 101.9, "CCSD(T)": 103.6, "ZBL": 118.3, "Kr–C": 105.8, "Molière": 143.4}, {"distance_Å": 1.2, "r²SCAN": 65.23, "LDA": 61.21, "PBE0": 66.12, "ωB97M-V": 66.63, "Hartree–Fock": 72.41, "MP2": 65.64, "CCSD(T)": 67.03, "ZBL": 80.45, "Kr–C": 70.18, "Molière": 93.66}, {"distance_Å": 1.3, "r²SCAN": 41.87, "LDA": 38.21, "PBE0": 42.82, "ωB97M-V": 43.4, "Hartree–Fock": 48.08, "MP2": 39.87, "CCSD(T)": 43.19, "ZBL": 55.68, "Kr–C": 47.03, "Molière": 61.61}, {"distance_Å": 1.4, "r²SCAN": 26.65, "LDA": 23.85, "PBE0": 27.7, "ωB97M-V": 28.15, "Hartree–Fock": 31.82, "MP2": 24.63, "CCSD(T)": 28.03, "ZBL": 39.14, "Kr–C": 31.77, "Molière": 40.77}, {"distance_Å": 1.5, "r²SCAN": 16.66, "LDA": 14.23, "PBE0": 17.71, "ωB97M-V": 18.1, "Hartree–Fock": 21.41, "MP2": 17.23, "CCSD(T)": 17.99, "ZBL": 27.92, "Kr–C": 21.6, "Molière": 27.12}, {"distance_Å": 1.6, "r²SCAN": 10.24, "LDA": 7.966, "PBE0": 11.2, "ωB97M-V": 11.53, "Hartree–Fock": 14.65, "MP2": 11.09, "CCSD(T)": 11.47, "ZBL": 20.18, "Kr–C": 14.77, "Molière": 18.12}, {"distance_Å": 1.8, "r²SCAN": 2.902, "LDA": 0.897, "PBE0": 3.514, "ωB97M-V": 3.887, "Hartree–Fock": 6.715, "MP2": 3.862, "CCSD(T)": 3.841, "ZBL": 10.92, "Kr–C": 6.991, "Molière": 8.177}, {"distance_Å": 2.0, "r²SCAN": -0.454, "LDA": -2.108, "PBE0": 0.142, "ωB97M-V": 0.533, "Hartree–Fock": 2.631, "MP2": 0.909, "CCSD(T)": 0.475, "ZBL": 6.145, "Kr–C": 3.355, "Molière": 3.738}, {"distance_Å": 2.2, "r²SCAN": -1.797, "LDA": -3.115, "PBE0": -1.228, "ωB97M-V": -0.802, "Hartree–Fock": 0.683, "MP2": -0.317, "CCSD(T)": -0.842, "ZBL": 3.568, "Kr–C": 1.627, "Molière": 1.726}], "closest_approach": {"about": "The turning point of a head-on collision with that energy in the centre-of-mass frame, by interpolating each method's energies.", "values": [{"energy_eV": 1, "distance_Å": {"r²SCAN": 1.892, "LDA": 1.795, "PBE0": 1.93, "ωB97M-V": 1.959, "Hartree–Fock": 2.149, "MP2": 1.991, "CCSD(T)": 1.954, "ZBL": 2.703, "Kr–C": 2.336, "Molière": 2.342}, "formulas'_errors_in_%_of_r²SCAN's_distance": {"ZBL": 42.9, "Kr–C": 23.5, "Molière": 23.8}, "of_the_methods_but_Hartree–Fock": {"spread_in_%_of_r²SCAN's_distance": 10.3, "against_ZBL": "all stop the atoms closer together"}}, {"energy_eV": 3, "distance_Å": {"r²SCAN": 1.796, "LDA": 1.721, "PBE0": 1.822, "ωB97M-V": 1.839, "Hartree–Fock": 1.975, "MP2": 1.843, "CCSD(T)": 1.836, "ZBL": 2.266, "Kr–C": 2.031, "Molière": 2.057}, "formulas'_errors_in_%_of_r²SCAN's_distance": {"ZBL": 26.2, "Kr–C": 13.1, "Molière": 14.5}, "of_the_methods_but_Hartree–Fock": {"spread_in_%_of_r²SCAN's_distance": 6.8, "against_ZBL": "all stop the atoms closer together"}}, {"energy_eV": 10, "distance_Å": {"r²SCAN": 1.605, "LDA": 1.563, "PBE0": 1.623, "ωB97M-V": 1.629, "Hartree–Fock": 1.7, "MP2": 1.622, "CCSD(T)": 1.628, "ZBL": 1.83, "Kr–C": 1.704, "Molière": 1.749}, "formulas'_errors_in_%_of_r²SCAN's_distance": {"ZBL": 14.0, "Kr–C": 6.2, "Molière": 9.0}, "of_the_methods_but_Hartree–Fock": {"spread_in_%_of_r²SCAN's_distance": 4.1, "against_ZBL": "all stop the atoms closer together"}}, {"energy_eV": 30, "distance_Å": {"r²SCAN": 1.374, "LDA": 1.352, "PBE0": 1.382, "ωB97M-V": 1.385, "Hartree–Fock": 1.415, "MP2": 1.357, "CCSD(T)": 1.384, "ZBL": 1.478, "Kr–C": 1.415, "Molière": 1.475}, "formulas'_errors_in_%_of_r²SCAN's_distance": {"ZBL": 7.6, "Kr–C": 3.0, "Molière": 7.4}, "of_the_methods_but_Hartree–Fock": {"spread_in_%_of_r²SCAN's_distance": 2.4, "against_ZBL": "all stop the atoms closer together"}}, {"energy_eV": 100, "distance_Å": {"r²SCAN": 1.103, "LDA": 1.095, "PBE0": 1.105, "ωB97M-V": 1.106, "Hartree–Fock": 1.121, "MP2": 1.104, "CCSD(T)": 1.108, "ZBL": 1.143, "Kr–C": 1.114, "Molière": 1.184}, "formulas'_errors_in_%_of_r²SCAN's_distance": {"ZBL": 3.6, "Kr–C": 0.9, "Molière": 7.4}, "of_the_methods_but_Hartree–Fock": {"spread_in_%_of_r²SCAN's_distance": 1.2, "against_ZBL": "all stop the atoms closer together"}}, {"energy_eV": 300, "distance_Å": {"r²SCAN": 0.851, "LDA": 0.847, "PBE0": 0.851, "ωB97M-V": 0.852, "Hartree–Fock": 0.857, "MP2": 0.853, "CCSD(T)": 0.853, "ZBL": 0.877, "Kr–C": 0.86, "Molière": 0.931}, "formulas'_errors_in_%_of_r²SCAN's_distance": {"ZBL": 3.1, "Kr–C": 1.2, "Molière": 9.5}, "of_the_methods_but_Hartree–Fock": {"spread_in_%_of_r²SCAN's_distance": 0.8, "against_ZBL": "all stop the atoms closer together"}}, {"energy_eV": 1000, "distance_Å": {"r²SCAN": 0.613, "LDA": 0.612, "PBE0": 0.613, "ωB97M-V": 0.614, "Hartree–Fock": 0.615, "ZBL": 0.627, "Kr–C": 0.618, "Molière": 0.672}, "formulas'_errors_in_%_of_r²SCAN's_distance": {"ZBL": 2.3, "Kr–C": 0.7, "Molière": 9.6}, "of_the_methods_but_Hartree–Fock": {"spread_in_%_of_r²SCAN's_distance": 0.3, "against_ZBL": "all stop the atoms closer together"}}, {"energy_eV": 3000, "distance_Å": {"r²SCAN": 0.4392, "LDA": 0.4385, "PBE0": 0.4391, "ωB97M-V": 0.4393, "Hartree–Fock": 0.4397, "ZBL": 0.4397, "Kr–C": 0.4346, "Molière": 0.4624}, "formulas'_errors_in_%_of_r²SCAN's_distance": {"ZBL": 0.1, "Kr–C": -1.1, "Molière": 5.3}, "of_the_methods_but_Hartree–Fock": {"spread_in_%_of_r²SCAN's_distance": 0.2, "against_ZBL": "all stop the atoms closer together"}}]}, "momentum_transfer_cross_section": {"about": "The classical scattering integral of 1 − cos θ over the impact area, at that energy in the centre-of-mass frame, by our own quadrature. A calculated curve counts only where it's positive, so the pair's attraction is left out. The nuclear stopping is the energy that the moving atom loses to one at rest, integrated over the impact area, and so is that area times half its loss in a head-on collision. It's for the elements' mean masses, and leaves out electronic stopping.", "values": [{"energy_eV": 100, "area_Å²": {"r²SCAN": 4.42, "LDA": 4.33, "PBE0": 4.44, "ωB97M-V": 4.45, "MP2": 4.39, "CCSD(T)": 4.46, "ZBL": 4.79, "Kr–C": 4.52, "Molière": 5.04}, "formulas'_errors_in_%_of_r²SCAN's_area": {"ZBL": 8.3, "Kr–C": 2.1, "Molière": 13.9}, "nuclear_stopping": {"Fe on Sn": {"energy_in_the_laboratory_eV": 147, "eV_Å²": {"r²SCAN": 283.0, "ZBL": 307.0}}, "Sn on Fe": {"energy_in_the_laboratory_eV": 313, "eV_Å²": {"r²SCAN": 602.0, "ZBL": 652.0}}}}, {"energy_eV": 300, "area_Å²": {"r²SCAN": 2.75, "LDA": 2.73, "PBE0": 2.75, "ωB97M-V": 2.76, "MP2": 2.76, "CCSD(T)": 2.77, "ZBL": 2.9, "Kr–C": 2.78, "Molière": 3.22}, "formulas'_errors_in_%_of_r²SCAN's_area": {"ZBL": 5.2, "Kr–C": 1.1, "Molière": 16.9}, "nuclear_stopping": {"Fe on Sn": {"energy_in_the_laboratory_eV": 441, "eV_Å²": {"r²SCAN": 528.0, "ZBL": 556.0}}, "Sn on Fe": {"energy_in_the_laboratory_eV": 938, "eV_Å²": {"r²SCAN": 1120.0, "ZBL": 1180.0}}}}, {"energy_eV": 1000, "area_Å²": {"r²SCAN": 1.46, "LDA": 1.45, "PBE0": 1.46, "ωB97M-V": 1.46, "ZBL": 1.54, "Kr–C": 1.49, "Molière": 1.77}, "formulas'_errors_in_%_of_r²SCAN's_area": {"ZBL": 5.6, "Kr–C": 2.3, "Molière": 21.4}, "nuclear_stopping": {"Fe on Sn": {"energy_in_the_laboratory_eV": 1470, "eV_Å²": {"r²SCAN": 933.0, "ZBL": 985.0}}, "Sn on Fe": {"energy_in_the_laboratory_eV": 3126, "eV_Å²": {"r²SCAN": 1980.0, "ZBL": 2090.0}}}}, {"energy_eV": 3000, "area_Å²": {"r²SCAN": 0.779, "LDA": 0.776, "PBE0": 0.778, "ωB97M-V": 0.779, "ZBL": 0.79, "Kr–C": 0.77, "Molière": 0.897}, "formulas'_errors_in_%_of_r²SCAN's_area": {"ZBL": 1.5, "Kr–C": -1.1, "Molière": 15.2}, "nuclear_stopping": {"Fe on Sn": {"energy_in_the_laboratory_eV": 4411, "eV_Å²": {"r²SCAN": 1490.0, "ZBL": 1520.0}}, "Sn on Fe": {"energy_in_the_laboratory_eV": 9377, "eV_Å²": {"r²SCAN": 3180.0, "ZBL": 3220.0}}}}]}, "electronic_states": {"about": "In r²SCAN. The screening is the energy as a share of the bare nuclei's repulsion. The spin is the excess of electrons with one spin over those with the other, or 2S. Where S² is well over S(S + 1), the determinant mixes several spin states, and its spin needn't be the true ground state's. Other methods' spins are given where their lowest configuration's differs. A dipole is positive if the second atom's end is. The next configuration's energy is over the lowest's, and is given only where one that was run lies within 1 eV. It has to differ in its numbers of σ, π, δ or φ electrons, or of doubly filled orbitals.", "values": [{"distance_Å": 0.3, "screening": 0.132, "electrons": "30 σ, 32 π, 12 δ, 2 φ", "spin": 0, "S²": 1.0, "highest_filled_level_eV": -6.47, "dipole_D": 1.89, "spin_in_other_methods": {"LDA": 2, "PBE0": 2, "ωB97M-V": 2, "Hartree–Fock": 2}, "starts_tried": 13}, {"distance_Å": 0.35, "screening": 0.104, "electrons": "30 σ, 32 π, 12 δ, 2 φ", "spin": 2, "S²": 2.01, "highest_filled_level_eV": -1.73, "dipole_D": 2.13, "next_configuration_eV": 0.91, "starts_tried": 18}, {"distance_Å": 0.4, "screening": 0.0828, "electrons": "30 σ, 34 π, 12 δ", "spin": 2, "S²": 2.14, "highest_filled_level_eV": -6.22, "dipole_D": 1.63, "starts_tried": 17}, {"distance_Å": 0.45, "screening": 0.0673, "electrons": "30 σ, 34 π, 12 δ", "spin": 4, "S²": 6.01, "highest_filled_level_eV": -5.74, "dipole_D": -1.01, "starts_tried": 20}, {"distance_Å": 0.5, "screening": 0.0545, "electrons": "31 σ, 33 π, 12 δ", "spin": 2, "S²": 2.01, "highest_filled_level_eV": -4.67, "dipole_D": -0.56, "spin_in_other_methods": {"LDA": 0, "PBE0": 0, "ωB97M-V": 0}, "next_configuration_eV": 0.08, "starts_tried": 16}, {"distance_Å": 0.6, "screening": 0.0347, "electrons": "32 σ, 32 π, 12 δ", "spin": 0, "S²": 0.0, "highest_filled_level_eV": -4.67, "dipole_D": 1.93, "next_configuration_eV": 0.46, "starts_tried": 14}, {"distance_Å": 0.7, "screening": 0.0231, "electrons": "31 σ, 33 π, 12 δ", "spin": 2, "S²": 2.02, "highest_filled_level_eV": -4.19, "dipole_D": -0.07, "spin_in_other_methods": {"LDA": 0, "PBE0": 0, "ωB97M-V": 0}, "next_configuration_eV": 0.21, "starts_tried": 16}, {"distance_Å": 0.8, "screening": 0.0161, "electrons": "31 σ, 33 π, 12 δ", "spin": 2, "S²": 2.03, "highest_filled_level_eV": -5.08, "dipole_D": 0.96, "next_configuration_eV": 0.12, "starts_tried": 17}, {"distance_Å": 0.9, "screening": 0.0116, "electrons": "30 σ, 34 π, 12 δ", "spin": 2, "S²": 2.03, "highest_filled_level_eV": -5.58, "dipole_D": -1.48, "spin_in_other_methods": {"Hartree–Fock": 4}, "next_configuration_eV": 0.82, "starts_tried": 16}, {"distance_Å": 1.0, "screening": 0.00838, "electrons": "31 σ, 33 π, 12 δ", "spin": 4, "S²": 6.01, "highest_filled_level_eV": -5.11, "dipole_D": -0.05, "spin_in_other_methods": {"LDA": 2, "ωB97M-V": 2, "MP2": 2}, "next_configuration_eV": 0.01, "starts_tried": 21}, {"distance_Å": 1.1, "screening": 0.00596, "electrons": "30 σ, 34 π, 12 δ", "spin": 2, "S²": 2.03, "highest_filled_level_eV": -4.88, "dipole_D": -1.63, "spin_in_other_methods": {"Hartree–Fock": 4}, "next_configuration_eV": 0.04, "starts_tried": 20}, {"distance_Å": 1.2, "screening": 0.00418, "electrons": "32 σ, 32 π, 12 δ", "spin": 0, "S²": 0.19, "highest_filled_level_eV": -4.29, "dipole_D": -1.29, "spin_in_other_methods": {"PBE0": 2, "ωB97M-V": 2, "Hartree–Fock": 4, "MP2": 2, "CCSD(T)": 2}, "next_configuration_eV": 0.05, "starts_tried": 42}, {"distance_Å": 1.3, "screening": 0.00291, "electrons": "32 σ, 32 π, 12 δ", "spin": 0, "S²": 0.17, "highest_filled_level_eV": -3.87, "dipole_D": -1.28, "spin_in_other_methods": {"Hartree–Fock": 6}, "next_configuration_eV": 0.22, "starts_tried": 42}, {"distance_Å": 1.4, "screening": 0.00199, "electrons": "33 σ, 32 π, 11 δ", "spin": 2, "S²": 2.28, "highest_filled_level_eV": -4.23, "dipole_D": 0.52, "spin_in_other_methods": {"LDA": 0, "Hartree–Fock": 6, "MP2": 0, "CCSD(T)": 0}, "next_configuration_eV": 0.21, "starts_tried": 43}, {"distance_Å": 1.5, "screening": 0.00133, "electrons": "33 σ, 32 π, 11 δ", "spin": 2, "S²": 2.29, "highest_filled_level_eV": -4.31, "dipole_D": 0.3, "spin_in_other_methods": {"Hartree–Fock": 6, "MP2": 4}, "next_configuration_eV": 0.23, "starts_tried": 38}, {"distance_Å": 1.6, "screening": 0.000875, "electrons": "33 σ, 32 π, 11 δ", "spin": 2, "S²": 2.37, "highest_filled_level_eV": -4.17, "dipole_D": 0.03, "spin_in_other_methods": {"Hartree–Fock": 6, "MP2": 6}, "next_configuration_eV": 0.17, "starts_tried": 44}, {"distance_Å": 1.8, "screening": 0.000279, "electrons": "34 σ, 32 π, 10 δ", "spin": 2, "S²": 2.58, "highest_filled_level_eV": -4.55, "dipole_D": -1.0, "spin_in_other_methods": {"MP2": 6}, "next_configuration_eV": 0.11, "starts_tried": 44}, {"distance_Å": 2.0, "screening": -4.85e-05, "electrons": "34 σ, 32 π, 10 δ", "spin": 2, "S²": 2.91, "highest_filled_level_eV": -4.55, "dipole_D": -1.25, "spin_in_other_methods": {"MP2": 6}, "next_configuration_eV": 0.14, "starts_tried": 42}, {"distance_Å": 2.2, "screening": -0.000211, "electrons": "34 σ, 32 π, 10 δ", "spin": 2, "S²": 3.18, "highest_filled_level_eV": -4.48, "dipole_D": -1.4, "next_configuration_eV": 0.11, "starts_tried": 40}]}, "convergence_with_the_basis": [{"distance_Å": 0.45, "r²SCAN_eV": {"double_zeta": 2843.0, "triple_zeta": 2799.5, "quadruple_zeta": 2791.0}, "triple_over_quadruple_in_%": 0.3}, {"distance_Å": 0.9, "r²SCAN_eV": {"double_zeta": 245.9, "triple_zeta": 241.4, "quadruple_zeta": 240.6}, "triple_over_quadruple_in_%": 0.3}, {"distance_Å": 1.4, "r²SCAN_eV": {"double_zeta": 26.98, "triple_zeta": 26.65, "quadruple_zeta": 26.59}, "triple_over_quadruple_in_%": 0.2}, {"distance_Å": 1.8, "r²SCAN_eV": {"double_zeta": 2.969, "triple_zeta": 2.902, "quadruple_zeta": 2.894}, "triple_over_quadruple_in_%": 0.3}], "against_VASP": {"about": "How close VASP's PAW files can come. These are other runs than those above: r²SCAN without spin and with Fermi smearing of 0.3 eV, for the pair and its atoms, so that both codes treat spin and occupations alike. The values are free energies. VASP had its PBE-made files, a cubic box of 11 Å and the stated cutoff. Its error is against PySCF with all electrons, and includes those of its frozen cores, its overlapping spheres, its cutoff and its box, and that of PySCF's basis. The box's reached 3.5% in tests with Cs, at 3 eV. VASP's error is given as a percentage only where the all-electron repulsion is over 3 eV. A null is a run that didn't converge or finish, as VASP's may not where its spheres overlap far.", "values": [{"distance_Å": 1.0, "all_electrons_eV": 154.0, "VASP_eV": {"Fe and Sn at 400 eV": 26.11, "Fe_pv and Sn_d at 400 eV": 48.09, "Fe_sv_GW and Sn_sv_GW at 900 eV": 161.1}, "error_in_%": {"Fe and Sn at 400 eV": -83.0, "Fe_pv and Sn_d at 400 eV": -68.8, "Fe_sv_GW and Sn_sv_GW at 900 eV": 4.6}}, {"distance_Å": 1.1, "all_electrons_eV": 98.45, "VASP_eV": {"Fe and Sn at 400 eV": 15.9, "Fe_pv and Sn_d at 400 eV": 30.46, "Fe_sv_GW and Sn_sv_GW at 900 eV": 98.5}, "error_in_%": {"Fe and Sn at 400 eV": -83.8, "Fe_pv and Sn_d at 400 eV": -69.1, "Fe_sv_GW and Sn_sv_GW at 900 eV": 0.0}}, {"distance_Å": 1.2, "all_electrons_eV": 62.12, "VASP_eV": {"Fe and Sn at 400 eV": 10.22, "Fe_pv and Sn_d at 400 eV": 23.04, "Fe_sv_GW and Sn_sv_GW at 900 eV": 61.64}, "error_in_%": {"Fe and Sn at 400 eV": -83.5, "Fe_pv and Sn_d at 400 eV": -62.9, "Fe_sv_GW and Sn_sv_GW at 900 eV": -0.8}}, {"distance_Å": 1.3, "all_electrons_eV": 38.83, "VASP_eV": {"Fe and Sn at 400 eV": 7.1, "Fe_pv and Sn_d at 400 eV": 18.84, "Fe_sv_GW and Sn_sv_GW at 900 eV": 38.64}, "error_in_%": {"Fe and Sn at 400 eV": -81.7, "Fe_pv and Sn_d at 400 eV": -51.5, "Fe_sv_GW and Sn_sv_GW at 900 eV": -0.5}}, {"distance_Å": 1.4, "all_electrons_eV": 24.0, "VASP_eV": {"Fe and Sn at 400 eV": 5.192, "Fe_pv and Sn_d at 400 eV": 15.01, "Fe_sv_GW and Sn_sv_GW at 900 eV": 23.89}, "error_in_%": {"Fe and Sn at 400 eV": -78.4, "Fe_pv and Sn_d at 400 eV": -37.4, "Fe_sv_GW and Sn_sv_GW at 900 eV": -0.4}}, {"distance_Å": 1.5, "all_electrons_eV": 14.35, "VASP_eV": {"Fe and Sn at 400 eV": 3.655, "Fe_pv and Sn_d at 400 eV": 11.01, "Fe_sv_GW and Sn_sv_GW at 900 eV": 14.28}, "error_in_%": {"Fe and Sn at 400 eV": -74.5, "Fe_pv and Sn_d at 400 eV": -23.3, "Fe_sv_GW and Sn_sv_GW at 900 eV": -0.5}}, {"distance_Å": 1.6, "all_electrons_eV": 7.935, "VASP_eV": {"Fe and Sn at 400 eV": 2.165, "Fe_pv and Sn_d at 400 eV": 7.1, "Fe_sv_GW and Sn_sv_GW at 900 eV": 7.898}, "error_in_%": {"Fe and Sn at 400 eV": -72.7, "Fe_pv and Sn_d at 400 eV": -10.5, "Fe_sv_GW and Sn_sv_GW at 900 eV": -0.5}}, {"distance_Å": 1.8, "all_electrons_eV": 0.865, "VASP_eV": {"Fe and Sn at 400 eV": -0.5, "Fe_pv and Sn_d at 400 eV": 1.036, "Fe_sv_GW and Sn_sv_GW at 900 eV": 0.854}}, {"distance_Å": 2.0, "all_electrons_eV": -2.031, "VASP_eV": {"Fe and Sn at 400 eV": -2.282, "Fe_pv and Sn_d at 400 eV": -1.967, "Fe_sv_GW and Sn_sv_GW at 900 eV": -2.036}}, {"distance_Å": 2.2, "all_electrons_eV": -2.995, "VASP_eV": {"Fe and Sn at 400 eV": -3.051, "Fe_pv and Sn_d at 400 eV": -2.97, "Fe_sv_GW and Sn_sv_GW at 900 eV": -2.996}}]}, "notes_on_the_results": {"doubts": ["At 0.9, 1.2, 1.3, 1.5, 1.8 Å a coupled-cluster amplitude is over 0.25, so one determinant describes the pair poorly, and MP2 and CCSD(T) are less sure there.", "At 1.4 Å MP2 is over 1.5 eV and over 10% from CCSD(T), so its second order isn't enough there."]}, "run_times": ["a free atom's levels in PySCF, in r²SCAN and then Hartree–Fock, to choose its frozen core, 2 runs (1 atoms): 9 s each on 16 vCPUs (AMD EPYC).", "all-electron runs of a free atom in PySCF: a search of its configurations in r²SCAN, and then LDA, PBE0, ωB97M-V, Hartree–Fock, MP2 and CCSD(T), 2 runs (1 atoms): 31 to 88 s each on 16 vCPUs (AMD EPYC).", "all-electron runs of the pair at each distance in PySCF: a search of its configurations in r²SCAN, and then LDA, PBE0, ωB97M-V, Hartree–Fock, MP2 and CCSD(T) (2 atoms): 6,870 s on 32 vCPUs (AMD EPYC).", "a search of the pair's configurations, in all-electron Hartree–Fock in PySCF (2 atoms): 4,891 s on 16 vCPUs (AMD EPYC).", "all-electron runs of a free atom in PySCF, from each high-spin filling of its s and d orbitals: r²SCAN, LDA, PBE0, ωB97M-V, Hartree–Fock, MP2 and CCSD(T) (1 atoms): 106 s on 16 vCPUs (AMD EPYC).", "all-electron r²SCAN single points without spin in PySCF, of the pair and its atoms (2 atoms): 314 s on 16 vCPUs (Intel Xeon)."]}